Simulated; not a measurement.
{"formula": "TbPaSe4", "space_group": "C2/m", "property": "relaxed structure and formation energy", "method": {"name": "r²SCAN+rVV10", "program": "Our DFT code, and our DFT code for spin–orbit coupling", "known_error": "On compounds of Pa to Cm in our tests, with or without rVV10, it missed over 50 measured formation enthalpies by 0.07 to 0.08 eV per atom and 147 volumes by 2.2% on average. Its competing phases and elements may have used any of our builds. Put on one zero, their energies agreed within 0.13 meV per atom in nine of ten, but about one magnetic run in fifty ended in another state."}, "notes": ["A learned potential took the relaxation's first steps, and DFT finished it. No distortion of lower symmetry was looked for, except any that an order of spins or orbitals brings, so the crystal may be unstable against one.", "The values with spin–orbit coupling rest on a further run, with no atom moved. All the others leave it out. With Pa to Cm we haven't tested the coupling's effect on the formation energy against measurement, and it can differ much between functionals and between programs.", "The hull is built from a list of measured and predicted phases of these elements, in the same method. Most of those were relaxed by a learned potential and then loosely by DFT, which in a few left the potential's cell as it was.", "A label such as Se1 counts that element's sites, in the structure's order.", "Our list of phases has no other structure of this formula, so none was compared.", "Few compounds of Pa have been made, so a missing competing phase is likelier than usual.", "Tb is calculated as trivalent, with its 4f electrons held in the core, so their moment and levels are left out. Its PAW file is pslibrary's, regenerated with an added f projector that was set by agreement with VASP.", "Protactinium has no stable isotope, so this crystal is radioactive.", "The gap in r²SCAN+rVV10 is typically 20 to 30% too narrow, by our tests.", "With spin–orbit coupling a gap in r²SCAN+rVV10 is usually too narrow, so it needn't be nearer the real one than the gap without."], "values": {"formation_energy_eV_per_atom": -1.762, "energy_above_hull_meV_per_atom": 30, "band_gap_eV": 1.16, "gap_is_direct": true, "least_direct_gap_eV": 1.16, "density_g_per_cm3": 6.47, "volume_Å3_per_atom": 30.2, "magnetic_order_without_4f_moments": "none", "formation_energy_with_spin_orbit_eV_per_atom": -1.775, "band_gap_with_spin_orbit_eV": 0.99, "least_direct_gap_with_spin_orbit_eV": 1.03, "dimensions_of_bonding": 2, "is_polar": false, "nearest_neighbours_Å": {"Pa–Se": 2.73, "Tb–Se": 2.86}, "neighbours": {"Tb": "6 Se (4 at 2.86 and 2 at 2.88 Å) [TbSe₆ octahedron, angles 85 to 95°]", "Pa": "6 Se (2 at 2.73 and 4 at 2.81 Å) [PaSe₆ octahedron, angles 84 to 96°]", "Se1": "2 Pa at 2.81 Å and 1 Tb at 2.88 Å", "Se2": "1 Pa at 2.73 Å and 2 Tb at 2.86 Å"}, "lowest_mixture_of_other_formulas": [{"formula": "Pa2Se5", "space_group": "C2/c", "share_of_atoms": 0.583, "formation_energy_eV_per_atom": -1.496, "structure_is_from": "Alexandria"}, {"formula": "Tb2Se3", "space_group": "Pnma", "share_of_atoms": 0.417, "formation_energy_eV_per_atom": -2.206, "structure_is_from": "the Materials Project"}], "energy_above_that_mixture_meV_per_atom": 30}, "structure": {"cell": {"a": 14.24, "b": 4.163, "c": 7.081, "beta": 120.29}, "sites": [["Tb", "2a", 0, 0, 0], ["Pa", "2d", 0, 0.5, 0.5], ["Se", "4i", 0.1242, 0, 0.7811], ["Se", "4i", 0.3778, 0, 0.6981]], "relaxed_in": "r²SCAN+rVV10", "before_relaxation": {"source": "a calculated one from the Alexandria database", "space_group": "C2/m", "cell": {"a": 15.402, "b": 4.201, "c": 7.146, "beta": 116.95}, "sites": [["Tb", "2a", 0, 0, 0], ["Pa", "2d", 0, 0.5, 0.5], ["Se", "4i", 0.111, 0, 0.7625], ["Se", "4i", 0.3901, 0, 0.7142]]}}, "notes_on_the_results": {"notes": ["Through its 6 Se, Tb shares edges with 2 Tb and 4 Pa. Through its 6 Se, Pa shares edges with 4 Tb and 2 Pa.", "The strongest bonds, judged by their lengths, form layers, and the shortest contact between those is Se–Se at 3.89 Å.", "The formation energy is relative to hcp Tb (with weak ferromagnetic 5d moments in r²SCAN+rVV10; another order or stacking of that metal may lie slightly lower), tetragonal Pa and trigonal Se.", "Formation energies here have false steps from one lanthanide to the next. The energy above the hull mostly cancels these steps. These calculations overstate the lanthanides' contraction. In our r²SCAN tests against measured cells, insulators' volumes were typically 2% too large with Pr or Nd and 1 to 2% too small with Dy to Tm, against 0.5% too large with Y, La or Lu.", "No moments survive from a start with parallel spins.", "The band gap is direct, at the zone-boundary point k = (1, 0, −0.5). Here k is in the reciprocal axes of the conventional cell.", "The earlier builds can't add it with PAW files that hold 4f electrons in the core. The two runs' gaps are 0.98 eV with the coupling and 1.16 eV without it, and the gap that is given adds that change to the ground state's own."]}, "run_times": {"relaxation_and_ground_state": ["The learned potential PET-OMat, first guess at the structure, which DFT may not use (6 atoms): 8 s on 4 vCPUs (Intel Xeon).", "Our DFT code, r²SCAN+rVV10 single point (6 atoms, 48 k-points, spin-polarised): 12 s on 4 vCPUs (Intel Xeon).", "Our DFT code, r²SCAN+rVV10 relaxation, 2 runs (6 atoms, 48 k-points): 12 s (2 steps) and 23 s (8 steps) on 4 vCPUs (Intel Xeon).", "Our DFT code, r²SCAN+rVV10 relaxation (6 atoms, 225 k-points, 2 steps): 11 s on 16 vCPUs (Intel Xeon).", "Our DFT code, r²SCAN+rVV10 single point with band energies, 3 runs (6 atoms, 48 k-points): from 17 s (bands at 20 k-points) to 20 s (bands at 106 k-points) on 4 vCPUs (Intel Xeon), summing to 56 s.", "Our DFT code, r²SCAN+rVV10 single point with band energies (6 atoms, 45 k-points, bands at 10 k-points): 19 s on 4 vCPUs (Intel Xeon).", "Our DFT code, r²SCAN+rVV10+SOC single point with band energies (6 atoms, 45 k-points, bands at 10 k-points, with a search for the band edges over many further k-points): 49 s on 4 vCPUs (Intel Xeon).", "Together these used 15 vCPU-minutes."]}}